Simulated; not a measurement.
{"formula": "C15H12MoN2O6", "space_group": "P-1", "property": "relaxed structure and formation energy", "method": {"name": "r²SCAN+rVV10", "program": "dft", "known_error": "On molecular and organic crystals with hydrogen in our tests, none with a Hubbard U, it put 14 formation energies 0.1 eV per atom below their measured enthalpies, and made volumes 5% too small, on average. Its competing phases and elements may have used any of our builds. Put on one zero, their energies agreed within 0.13 meV per atom in nine of ten, but about one magnetic run in fifty ended in another state."}, "notes": ["The hull is built from a list of measured and predicted phases of these elements, in the same method. Most of those were relaxed by a learned potential and then loosely by DFT, which in a few left the potential's cell as it was.", "In our tests the cohesive energies of 22 transition metals missed by 0.4 eV per atom on average, and a compound carries its elements' errors in proportion.", "The formation energy leaves out zero-point energy, which matters with so much hydrogen.", "The cohesive energy is relative to free atoms, and not to free molecules.", "An organic compound can lie far above the hull and still keep, since its bonds change only over high barriers.", "The groups are judged by their atoms' distances, and leave out bonds to metals.", "A label such as N1 counts that element's sites, in the structure's order.", "The formation energy is relative to N₂ molecules, H₂ molecules, bcc Mo, graphite and O₂ molecules.", "Our list of phases has no other structure of this formula, so none was compared."], "caution": "Some of these results are doubtful; see the notes after them.", "structure": {"cell": {"a": 9.09, "b": 9.734, "c": 10.238, "alpha": 63.86, "beta": 64.25, "gamma": 89.76}, "sites": [["N", "2i", 0.1767, 0.096, 0.4777], ["N", "2i", 0.2194, 0.2116, 0.3204], ["H", "2i", -0.0151, 0.1966, 0.5578], ["H", "2i", 0.0213, 0.379, 0.7034], ["H", "2i", 0.0604, 0.4725, 0.2482], ["H", "2i", 0.1434, 0.502, 0.7247], ["H", "2i", 0.2158, 0.2739, 0.758], ["H", "2i", 0.2257, 0.8921, 0.1744], ["H", "2i", 0.2292, 0.4306, 0.0635], ["H", "2i", 0.2426, 0.6167, 0.3342], ["H", "2i", 0.3492, 0.0642, 0.8674], ["H", "2i", 0.3523, 0.6154, 0.766], ["H", "2i", 0.3614, 0.7957, 0.0289], ["H", "2i", 0.4123, 0.2977, 0.4881], ["Mo", "2i", 0.3366, 0.9252, 0.4985], ["C", "2i", 0.0203, 0.003, 0.2314], ["C", "2i", 0.0161, 0.2228, -0.003], ["C", "2i", 0.0162, 0.4421, 0.7707], ["C", "2i", 0.0472, 0.1028, 0.5961], ["C", "2i", 0.0555, 0.8764, 0.8305], ["C", "2i", 0.1604, 0.1981, 0.8907], ["C", "2i", 0.1674, 0.9828, 0.1218], ["C", "2i", 0.236, 0.0792, 0.9529], ["C", "2i", 0.3451, 0.4203, 0.9773], ["C", "2i", 0.3556, 0.1987, 0.2131], ["C", "2i", 0.3578, 0.6083, 0.2447], ["C", "2i", 0.4135, 0.5232, 0.8096], ["C", "2i", 0.4251, 0.7084, 0.0764], ["C", "2i", 0.4252, 0.3039, 0.0369], ["C", "2i", 0.4366, 0.4898, 0.3029], ["O", "2i", 0.0624, 0.6633, 0.0545], ["O", "2i", 0.1953, 0.8551, 0.7284], ["O", "2i", 0.2437, 0.7882, 0.4814], ["O", "2i", 0.3626, 0.39, 0.4673], ["O", "2i", 0.4344, 0.0881, 0.2638], ["O", "2i", 0.4715, 0.1237, 0.5117]], "relaxed_in": "r²SCAN+rVV10", "before_relaxation": {"source": "a measured one from the Crystallography Open Database", "space_group": "P-1", "cell": {"a": 9.216, "b": 9.998, "c": 10.128, "alpha": 63.59, "beta": 65.19, "gamma": 89.39}, "sites": [["N", "2i", 0.1836, 0.0963, 0.4738], ["N", "2i", 0.2265, 0.2128, 0.3133], ["H", "2i", 0.006, 0.188, 0.553], ["H", "2i", 0.0267, 0.4035, 0.7108], ["H", "2i", 0.0522, 0.4703, 0.2429], ["H", "2i", 0.121, 0.5013, 0.7516], ["H", "2i", 0.198, 0.267, 0.791], ["H", "2i", 0.199, 0.907, 0.172], ["H", "2i", 0.263, 0.427, 0.047], ["H", "2i", 0.267, 0.616, 0.321], ["H", "2i", 0.318, 0.073, 0.888], ["H", "2i", 0.369, 0.607, 0.771], ["H", "2i", 0.376, 0.794, 0.041], ["H", "2i", 0.4, 0.313, 0.4933], ["Mo", "2i", 0.3394, 0.9281, 0.4957], ["C", "2i", 0.0094, 0.0028, 0.2356], ["C", "2i", 0.0094, 0.2259, 0.0016], ["C", "2i", 0.0132, 0.4524, 0.7791], ["C", "2i", 0.0581, 0.1039, 0.5904], ["C", "2i", 0.0637, 0.8779, 0.8267], ["C", "2i", 0.1525, 0.2046, 0.8969], ["C", "2i", 0.1549, 0.9852, 0.1265], ["C", "2i", 0.2244, 0.0849, 0.9585], ["C", "2i", 0.3568, 0.4237, 0.9702], ["C", "2i", 0.359, 0.1984, 0.2092], ["C", "2i", 0.3607, 0.6105, 0.25], ["C", "2i", 0.4244, 0.5259, 0.8024], ["C", "2i", 0.4279, 0.7122, 0.0809], ["C", "2i", 0.43, 0.3039, 0.0305], ["C", "2i", 0.4332, 0.4907, 0.3079], ["O", "2i", 0.0683, 0.6606, 0.0487], ["O", "2i", 0.2066, 0.8613, 0.7256], ["O", "2i", 0.2453, 0.7983, 0.4776], ["O", "2i", 0.3579, 0.39, 0.4747], ["O", "2i", 0.4365, 0.0879, 0.2606], ["O", "2i", 0.4752, 0.123, 0.5111]]}}, "values": {"formation_energy_eV_per_atom": -0.352, "energy_above_hull_meV_per_atom": 258, "cohesive_energy_eV_per_atom": 5.25, "band_gap_eV": 1.29, "gap_is_direct": false, "least_direct_gap_eV": 1.34, "density_g_per_cm3": 1.92, "volume_Å3_per_atom": 9.9, "magnetic_order": "none", "covalent_groups_of_non_metals_per_formula_unit": {"C15H12N2O4": 1}, "dimensions_of_bonding": 0, "is_polar": false, "nearest_neighbours_Å": {"H–O": 0.98, "H–C": 1.08, "N–C": 1.3, "C–O": 1.33, "C–C": 1.38, "Mo–O": 1.69}, "neighbours": {"N1": "1 C at 1.30 Å, 1 N at 1.37 Å (C–N–N 115°) and 1 Mo at 2.20 Å", "N2": "1 C at 1.30 Å and 1 N at 1.37 Å (C–N–N 110°)", "H1, H2, H3, H4, H5, H6, H7, H8, H9, H10 and H11": "1 C at 1.08 to 1.09 Å", "H12": "1 O at 0.98 Å, facing 1 O at 1.72 Å (O–H···O 168°)", "Mo": "5 O (4 at 1.69 to 1.97 and 1 at 2.38 Å) and 1 N at 2.20 Å [MoO₅N octahedron, uneven bonds, angles 71 to 106°]", "C1 and C14": "3 C at 1.40 to 1.45 Å", "C2, C5 and C15": "1 O at 1.34 to 1.35 Å and 2 C at 1.40 to 1.41 Å", "C3": "3 H at 1.09 Å and 1 O at 1.43 Å", "C4": "1 H at 1.09 Å, 1 N at 1.30 Å and 1 C at 1.42 Å (N–C–C 126°)", "C6, C7, C8, C9, C11, C12 and C13": "1 H at 1.08 Å and 2 C at 1.38 to 1.40 Å (C–C–C 120 to 121°)", "C10": "1 N at 1.30 Å, 1 O at 1.33 Å and 1 C at 1.45 Å", "O1": "2 C at 1.35 and 1.43 Å (116° apart)", "O2 and O5": "1 C at 1.33 to 1.34 Å and 1 Mo at 1.90 to 1.97 Å (C–O–Mo 121 to 141°)", "O3": "1 Mo at 1.69 Å", "O4": "1 H at 0.98 Å and 1 C at 1.34 Å", "O6": "1 H at 1.72 Å (bonded to another atom) and 2 Mo at 1.78 and 2.38 Å (Mo–O–Mo 106°)"}, "shortest_distances_of_other_pairs_Å": {"Mo–Mo": 3.33}, "lowest_mixture_of_other_formulas": [{"formula": "(NH4)2MoO4", "space_group": "P2_1/c", "share_of_atoms": 0.417, "formation_energy_eV_per_atom": -1.036, "structure_is_from": "the Materials Project"}, {"formula": "C", "share_of_atoms": 0.417}, {"formula": "H2O", "space_group": "R-3", "share_of_atoms": 0.167, "formation_energy_eV_per_atom": -1.067, "structure_is_from": "the Materials Project"}], "energy_above_that_mixture_meV_per_atom": 258}, "measured": ["Measured at 150 K: a = 9.216 Å, b = 9.998 Å, c = 10.128 Å, α = 63.59°, β = 65.19° and γ = 89.39° (Vrdoljak et al., New J. Chem., 2014; COD 7054470). The relaxed volume is 3.8% smaller. In the measured cell, the relaxed fractional coordinates put every atom but H within 0.16 Å of its measured place, and every H within 0.32 Å. A measured place of H is often rough, above all where it was found with X-rays, which hardly see H and put it too near the atom that it is bonded to."], "notes_on_the_results": {"notes": ["DFT reaches this structure both by itself and after a learned potential has taken the relaxation's first steps. No distortion of lower symmetry was looked for, except any that an order of spins or orbitals brings, so the crystal may be unstable against one.", "Through its 1 N and 5 O, Mo shares an edge with 1 Mo. That count leaves out C.", "The strongest bonds, judged by their lengths, form separate Mo₂C₃₀O₁₂N₄H₂₄ groups, and the shortest contact between those is H–O at 1.72 Å. Between atoms other than H it is O–O at 2.69 Å.", "No moments survive from a start with parallel spins.", "The band gap is indirect, from the zone-boundary point k = (0, 0.5, 0.5) to the zone-boundary point k = (0.5, 0, 0.5). The least direct gap lies at the zone-boundary point k = (0, 0.5, 0.5). Here k is in the reciprocal axes of the conventional cell.", "In our tests on crystals of molecules, so narrow a gap in r²SCAN+rVV10 was typically 25 to 40% narrower than HSE06's."]}, "run_times": {"relaxation_and_ground_state": ["The learned potential PET-MAD, first guess at the structure, which DFT may not use (72 atoms): 67 s on 4 vCPUs (AMD EPYC).", "r²SCAN+rVV10 single point, 2 runs (72 atoms, spin-polarised): 28 s (18 k-points) and 37 s (12 k-points) on 16 vCPUs (Intel Xeon).", "r²SCAN+rVV10 relaxation, 4 runs (72 atoms): from 30 s (3×3×3 k-mesh, 2 steps) to 57 s (12 k-points, 15 steps) on 16 vCPUs (Intel Xeon), summing to 3.0 min.", "r²SCAN+rVV10 single point with band energies, 2 runs (72 atoms, 3×3×3 k-mesh): 27 s (bands at 29 k-points) and 73 s (bands at 68 k-points) on 16 vCPUs (Intel Xeon).", "Together these used 97 vCPU-minutes."]}}